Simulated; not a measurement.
{"formula": "Sr6ScAl(BO3)6", "space_group": "R-3", "property": "point defect", "of": {"defect": "N on O's site", "site": ["O", "18f", 0.0279, 0.8754, 0.1428]}, "method": {"name": "HSE06 supercell at one k-point, with the atoms held where r²SCAN left them after a search in PBEsol, and corrected for its size", "program": "VASP 6.6.1, with our DFT code for the band gap and the permittivities, and pydefect 0.10.1 for the correction"}, "notes": ["Charges from +1 to −1 were calculated, in a supercell of 128 atoms whose images lie 12.0 Å apart. There, at one mean-value k-point, away from Γ, VASP relaxed twelve defect structures with PBEsol, and then, with r²SCAN, the best at each charge that the defect held. A relaxation stops, often at its first step in the second functional, once it is predicted to gain under 4 meV more in the first or 8 meV in the second, and that gain is counted. One that runs out of steps may have up to 50 meV left. The size correction (after Kumagai and Oba) uses a static permittivity of 9.9 to 10.5 by axis. Of three sites it is on the one that is lowest at a charge of −1, by 0.17 and 0.43 eV in PBEsol. Its other charges were started only there, and on another site its levels may differ.", "Only the nearest neighbours are listed, so longer bonds may be left out.", "The remaining notes are on the crystal's structure and ground state.", "The gap in r²SCAN is typically 20 to 30% too narrow, by our tests."], "caution": "Some of these results are doubtful; see the notes after them.", "values": {"host_band_gap_eV": 6.89, "stable_charges": [1, 0, -1], "transition_levels": [{"charges": "+1/0", "above_valence_band_eV": 0.9, "below_conduction_band_eV": 5.99}, {"charges": "0/-1", "above_valence_band_eV": 2.74, "below_conduction_band_eV": 4.15}]}, "structure": {"cell": {"a": 12.04, "c": 9.002}, "sites": [["Sr", "18f", 0.0401, 0.4727, 0.305], ["Sc", "3a", 0, 0, 0], ["Al", "3b", 0, 0, 0.5], ["B", "18f", 0.056, 0.1864, 0.2388], ["O", "18f", 0.0108, 0.2643, 0.1914], ["O", "18f", 0.0279, 0.8754, 0.1428], ["O", "18f", 0.0439, 0.1501, 0.3862]], "relaxed_in": "r²SCAN", "starting_structure": "a calculated one from the Materials Cloud three-dimensional crystals database, as copied in the data set Massive Atomic Diversity"}, "ground_state": {"method": "r²SCAN", "program": "our DFT code", "energy_above_hull_meV_per_atom": 0, "magnetic_order": "none"}, "notes_on_the_results": {"notes": ["VASP then ran HSE06 on three of the defect's structures and on the perfect cell, with the atoms held. Those are the states that were stable in r²SCAN or might become so, and the hybrid hasn't tested any other charge. The valence-band top is the perfect cell's highest level, moved by r²SCAN's step from its k-point to the true top, and the gap of 6.9 eV is HSE06's by our DFT code.", "As the Fermi level rises through the gap, the defect's charge goes from +1 to 0, then −1. (+1/0) lies 0.90 eV above the valence-band top and 5.99 eV below the conduction-band bottom. (0/−1) lies 2.74 eV above the valence-band top and 4.15 eV below the conduction-band bottom.", "Counting from the valence-band top, the study from r²SCAN's energies, in the same gap, has (+1/0) at 0.80 eV; (0/−1) at 2.85 eV.", "At a charge of −1, it has 2 B at 1.45 to 1.70 Å and 1 Sc at 2.11 Å, where O had 1 B at 1.39 Å and 1 Sc at 2.13 Å, and lies 0.5 Å off the site. At a charge of 0, with one unpaired electron and 76% of the atoms' spin on one N, it has 1 B at 1.44 Å and 1 Sc at 2.20 Å, where O had 1 B at 1.39 Å and 1 Sc at 2.13 Å. At a charge of +1, it has 1 B at 1.39 Å and 1 Sc at 2.26 Å, where O had 1 B at 1.39 Å and 1 Sc at 2.13 Å, and lies 0.3 Å off the site.", "In the study in r²SCAN, the last hole at a charge of +1 is bound hardly more deeply, if at all, than one that traps itself in the perfect crystal, which gains 0.92 eV with its self-interaction avoided. So it may belong or pass to the host, and that charge may not be stable. HSE06 often makes so wide a gap too narrow, by a few tenths of an eV or, in the widest, by over 2 eV, so levels may lie further from one edge or both than is given, and one just inside the true gap may be missed."], "on_the_method": {"known_error": "Only two deep acceptors' levels were checked, which were 0.06 and 0.13 eV deeper than measured."}}, "run_times": {"this_property": ["Our DFT code, r²SCAN single point (32 atoms, 3×3×3 k-mesh): 7 s on 4 vCPUs (Intel Xeon 6975P-C).", "Our DFT code, HSE06 single point with band energies (32 atoms, 3×3×3 k-mesh, bands at 4 k-points): 2.0 min on 16 vCPUs (AMD EPYC).", "Our DFT code, r²SCAN single point with band energies (32 atoms, 4×4×4 k-mesh, bands at 4 k-points): 4 s on 16 vCPUs (AMD EPYC).", "Our DFT code, r²SCAN DFPT Γ-point phonons, permittivity and Born charges with their ground state (32 atoms, 3×3×3 k-mesh, further k-points of its own for the field's response): 55 s on 16 vCPUs (AMD EPYC).", "pydefect, finite-size charge corrections, 12 runs: 2 to 4 s each on 4 vCPUs, summing to 34 s.", "Its runs, timed or not, include those on the perfect crystal, and the semilocal search for the defect's structures."]}}